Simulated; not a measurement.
{"formula": "Ti2Co6C", "space_group": "Fm-3m", "property": "magnetocrystalline anisotropy and orbital moments", "method": {"name": "r²SCAN with spin–orbit coupling, by second variation with a local stand-in for r²SCAN's exchange–correlation kernel in the spins' response", "program": "dft", "known_error": "We haven't tested its orbital moments against measurements."}, "notes": ["In the calculated order, spins are parallel out to 2.49 Å, and opposed in all of the Co–Ti pairs at 2.56 Å and in none of the Co–Co pairs at 2.63 Å. The real crystal's pattern can be another.", "Orbital moments are means over a site's atoms, within atomic spheres, in second variation, and positive where parallel to the atom's spin.", "The finest k-mesh has 432 points, with 63 empty bands and a smearing of 0.1 eV.", "The remaining notes are on the crystal's structure and ground state.", "r²SCAN puts the magnetic metals Cr, Fe and Co too low in energy beside many of their compounds, so one that has been made can seem unstable, most of all where that element is among its competing phases.", "r²SCAN can give a metal moments that are too large, or that the real one lacks, and can choose the wrong order."], "structure": {"cell": {"a": 7.241}, "sites": [["Ti", "8c", 0.25, 0.25, 0.25], ["Co", "24e", 0.2566, 0, 0], ["C", "4a", 0, 0, 0]], "relaxed_in": "r²SCAN", "starting_structure": "a calculated one, made by putting other elements into a structure from the Materials Project or the Crystallography Open Database and relaxing it with the learned potential PET-OMat"}, "values": {"anisotropy_constant_MJ_per_m3": null, "spin_magnetisation_T": 0.25, "orbital_moments_μB": {"spins along a": {"Ti": -0.006, "Co": 0.012}}}, "ground_state": {"method": "r²SCAN", "program": "dft", "energy_above_hull_meV_per_atom": 106, "magnetic_order": "ferrimagnetic"}, "notes_on_the_results": {"notes": ["Spin–orbit coupling is added to the collinear state by second variation. In r²SCAN the spin moments within atomic spheres are Ti −0.34, Co 0.55, C −0.04 μB.", "The crystal and its order are cubic, so to second order in the coupling no direction is favoured. The fourth-order constant that is left isn't calculated. In a metal it is usually some hundredths of a MJ/m³, but can be much more where an atom has a large orbital moment."]}, "run_times": {"this_property": ["r²SCAN single point with force-theorem magnetic anisotropy (9 atoms, 432 k-points, spin-polarised): 43 s on 4 vCPUs (AMD EPYC)."]}}